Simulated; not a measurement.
{"formula": "SrHf(AsO4)2", "space_group": "P-3", "property": "effective masses", "method": {"name": "r²SCAN without spin–orbit coupling or phonons, as the bare bands' conductivity masses, averaged over each edge's carriers at 300 K", "program": "The DFT code and BoltzTraP2 26.3.1", "known_error": "We have no test on bands as narrow as its holes', whose masses depend strongly on the functional, and whose real carriers often hop as small polarons, while in our tests the electrons' masses of 12 semiconductors were 8% off HSE06's."}, "notes": ["A carrier's mass is the harmonic mean over directions.", "The distance to the next band is the least at one k-point, among the states within 0.1 eV of the edge.", "Coordinates of k are in the reciprocal axes of the conventional cell.", "The remaining notes are on the crystal's structure and ground state.", "The gap in r²SCAN is typically 20 to 30% too narrow, by our tests."], "structure": {"cell": {"a": 5.425, "c": 7.068}, "sites": [["Sr", "1a", 0, 0, 0], ["Hf", "1b", 0, 0, 0.5], ["As", "2d", "1/3", "2/3", 0.2293], ["O", "2d", "1/3", "2/3", 0.9962], ["O", "6g", 0.1313, 0.3327, 0.314]], "relaxed_in": "r²SCAN", "starting_structure": "a calculated one from the Alexandria database"}, "values": {"electron_mass_mₑ": 0.54, "electron_masses_by_direction_mₑ": {"in the ab plane": 0.43, "along c": 1.1}, "electron_density_of_states_mass_mₑ": 0.56, "effective_density_of_conduction_states_at_300_K_per_cm3": 1.1e+19, "conduction_bottom_at": "Γ", "distance_to_the_next_conduction_band_eV": 0.39, "hole_mass_mₑ": 4.3, "hole_masses_by_direction_mₑ": {"in the ab plane": 3.6, "along c": 6.6}, "hole_density_of_states_mass_mₑ": 5.2, "effective_density_of_valence_states_at_300_K_per_cm3": 3e+20, "valence_top_at": "near k = (0.33, 0.33, 0.05)", "distance_to_the_next_valence_band_eV": 0.26}, "ground_state": {"method": "r²SCAN", "program": "dft", "energy_above_hull_meV_per_atom": 40, "magnetic_order": "none"}, "run_times": {"this_property": ["r²SCAN single point with band energies, 3 runs (12 atoms, 72 k-points): from 6 s (bands at 1 k-point) to 15 s (bands at 52 k-points) on 4 vCPUs (AMD EPYC), summing to 33 s.", "r²SCAN single point with band energies, 4 runs (12 atoms, 72 k-points): from 7 s (bands at 146 k-points) to 10 s (bands at 320 k-points) on 16 vCPUs (AMD EPYC), summing to 35 s.", "BoltzTraP2, band interpolation and Boltzmann transport (12 atoms, 5 bands, 499 irreducible k-points): 18 s on 4 vCPUs (AMD EPYC).", "Together these used 13 vCPU-minutes."]}}